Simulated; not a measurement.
{"formula": "C10H20CuN2O6", "space_group": "P2_1/c", "property": "relaxed structure and formation energy", "method": {"name": "r²SCAN+rVV10", "program": "dft", "known_error": "On molecular and organic crystals with hydrogen in our tests, none with a Hubbard U, it put 14 formation energies 0.1 eV per atom below their measured enthalpies, and made volumes 5% too small, on average. Its competing phases and elements may have used any of our builds. Put on one zero, their energies agreed within 0.13 meV per atom in nine of ten, but about one magnetic run in fifty ended in another state."}, "notes": ["The hull is built from a list of measured and predicted phases of these elements, in the same method. Most of those were relaxed by a learned potential and then loosely by DFT, which in a few left the potential's cell as it was.", "In our tests the cohesive energies of 22 transition metals missed by 0.4 eV per atom on average, and a compound carries its elements' errors in proportion.", "The formation energy leaves out zero-point energy, which matters with so much hydrogen, and in our tests those of compounds rich in N–H bonds lay 0.06 to 0.19 eV per atom below their measured enthalpies.", "The cohesive energy is relative to free atoms, and not to free molecules.", "An organic compound can lie far above the hull and still keep, since its bonds change only over high barriers.", "The groups are judged by their atoms' distances, and leave out bonds to metals.", "A label such as H1 counts that element's sites, in the structure's order.", "The formation energy is relative to N₂ molecules, H₂ molecules, fcc Cu, graphite and O₂ molecules.", "Our list of phases has no other structure of this formula, so none was compared.", "r²SCAN binds monovalent Cu in oxides too weakly against divalent Cu and the metal, by about 0.1 eV for each Cu atom in our test against measurement. So it makes Cu₂O unstable against CuO and Cu, though the real one is stable.", "Without a U, the gap in r²SCAN+rVV10 of a compound with moments on an open d shell can be several times too narrow.", "r²SCAN+rVV10 can choose the wrong magnetic order, or give one to a crystal that really has none."], "caution": "Some of these results are doubtful; see the notes after them.", "values": {"formation_energy_eV_per_atom": -0.463, "energy_above_hull_meV_per_atom": 124, "cohesive_energy_eV_per_atom": 4.43, "band_gap_eV": 1.79, "gap_is_direct": false, "least_direct_gap_eV": 1.81, "density_g_per_cm3": 1.58, "volume_Å3_per_atom": 8.86, "magnetic_order": "ferromagnetic", "kind_of_order_is_decided_in_this_method": false, "net_moment_μB_per_formula_unit": 1.0, "covalent_groups_of_non_metals_per_formula_unit": {"C5H10NO3": 2}, "dimensions_of_bonding": 0, "is_polar": false, "nearest_neighbours_Å": {"H–O": 0.99, "N–H": 1.02, "H–C": 1.09, "C–O": 1.25, "N–Cu": 1.97}, "neighbours": {"N": "2 H at 1.02 Å (109° apart), 1 C at 1.48 Å and 1 Cu at 1.97 Å (C–N–Cu 107°)", "H1": "1 N at 1.02 Å, facing 1 O at 2.33 Å (N–H···O 134°)", "H2": "1 N at 1.02 Å, facing 1 O at 1.92 Å (N–H···O 179°)", "H3, H5, H6, H7, H8, H9 and H10": "1 C at 1.09 to 1.10 Å", "H4": "1 O at 0.99 Å, facing 1 O at 1.65 Å (O–H···O 174°)", "Cu": "2 N at 1.97 Å and 4 O (2 at 2.00 and 2 at 2.44 Å) [CuN₂O₄ octahedron, uneven bonds, angles 79 to 101°]", "C1": "2 O at 1.25 and 1.27 Å (124° apart) and 1 C at 1.52 Å", "C2": "1 H at 1.09 Å, 1 N at 1.48 Å and 2 C at 1.52 and 1.54 Å", "C3": "2 H at 1.09 and 1.10 Å (108° apart) and 2 C at 1.52 and 1.54 Å (C–C–C 116°)", "C4": "1 H at 1.10 Å, 1 O at 1.43 Å and 2 C at 1.52 Å", "C5": "3 H at 1.09 Å and 1 C at 1.52 Å", "O1": "1 C at 1.27 Å and 1 Cu at 2.00 Å (C–O–Cu 113°)", "O2": "1 C at 1.25 Å", "O3": "1 H at 0.99 Å, 1 C at 1.43 Å and 1 Cu at 2.44 Å (C–O–Cu 116°)"}, "lowest_mixture_of_other_formulas": [{"formula": "NH3·H2O", "space_group": "Pbca", "share_of_atoms": 0.359, "formation_energy_eV_per_atom": -0.675}, {"formula": "H2O", "space_group": "R-3", "share_of_atoms": 0.308, "formation_energy_eV_per_atom": -1.067, "structure_is_from": "the Materials Project"}, {"formula": "C", "share_of_atoms": 0.244}, {"formula": "CH4", "space_group": "I-43m", "share_of_atoms": 0.064, "formation_energy_eV_per_atom": -0.258, "structure_is_from": "the Materials Project"}, {"formula": "Cu", "share_of_atoms": 0.026}], "energy_above_that_mixture_meV_per_atom": 124}, "structure": {"cell": {"a": 12.295, "b": 6.042, "c": 10.117, "beta": 113.13}, "sites": [["N", "4e", 0.0766, 0.2238, 0.596], ["H", "4e", 0.016, 0.1284, 0.615], ["H", "4e", 0.1116, 0.1363, 0.5356], ["H", "4e", 0.1849, 0.1539, 0.8142], ["H", "4e", 0.19, 0.7046, 0.4692], ["H", "4e", 0.2776, 0.6911, 0.7096], ["H", "4e", 0.3063, 0.1994, 0.6617], ["H", "4e", 0.3575, 0.1622, 0.3289], ["H", "4e", 0.4106, 0.7408, 0.5801], ["H", "4e", 0.427, 0.0501, 0.0742], ["H", "4e", 0.4828, 0.5909, 0.7416], ["Cu", "2a", 0, 0, 0], ["C", "4e", 0.1302, 0.0099, 0.2913], ["C", "4e", 0.1703, 0.214, 0.2353], ["C", "4e", 0.2876, 0.1641, 0.2209], ["C", "4e", 0.292, 0.5532, 0.6469], ["C", "4e", 0.4106, 0.5855, 0.6355], ["O", "4e", 0.0527, 0.6136, 0.7007], ["O", "4e", 0.1777, 0.5309, 0.9233], ["O", "4e", 0.1989, 0.5518, 0.5075]], "relaxed_in": "r²SCAN+rVV10", "before_relaxation": {"source": "a measured one from the Crystallography Open Database", "space_group": "P2_1/c", "cell": {"a": 12.353, "b": 6.334, "c": 10.044, "beta": 111.75}, "sites": [["N", "4e", 0.0777, 0.2376, 0.5952], ["H", "4e", 0.0201, 0.1431, 0.6141], ["H", "4e", 0.1125, 0.1623, 0.5332], ["H", "4e", 0.1835, 0.1879, 0.7993], ["H", "4e", 0.1908, 0.6849, 0.4802], ["H", "4e", 0.2788, 0.669, 0.6983], ["H", "4e", 0.2992, 0.2409, 0.6571], ["H", "4e", 0.3449, 0.1482, 0.3053], ["H", "4e", 0.4047, 0.7217, 0.5807], ["H", "4e", 0.4169, 0.0205, 0.0683], ["H", "4e", 0.4654, 0.5876, 0.7174], ["Cu", "2a", 0, 0, 0], ["C", "4e", 0.1282, 0.0075, 0.2889], ["C", "4e", 0.1702, 0.2004, 0.232], ["C", "4e", 0.2848, 0.1495, 0.2129], ["C", "4e", 0.2898, 0.5578, 0.6411], ["C", "4e", 0.4047, 0.5895, 0.6255], ["O", "4e", 0.0506, 0.6057, 0.6996], ["O", "4e", 0.1742, 0.5328, 0.9186], ["O", "4e", 0.1973, 0.5602, 0.5038]]}}, "measured": ["Measured at 293 K: a = 12.353 Å, b = 6.334 Å, c = 10.044 Å and β = 111.75° (Deljac et al., Acta Crystallographica C, 1993; COD 2001535). The relaxed volume is 5.3% smaller. In the measured cell, the relaxed fractional coordinates put every atom but H within 0.12 Å of its measured place, and every H within 0.28 Å. A measured place of H is often rough, above all where it was found with X-rays, which hardly see H and put it too near the atom that it is bonded to."], "notes_on_the_results": {"notes": ["DFT reaches this structure both by itself and after a learned potential has taken the relaxation's first steps. No distortion of lower symmetry was looked for, except any that an order of spins or orbitals brings, so the crystal may be unstable against one.", "The lowest orders that were compared lie within 1 meV per magnetic atom of each other, so in this method the crystal would order only below about 10 K, if at all, unless other pairs of spins couple more strongly.", "Its volume ends 5% smaller than in the measured structure from which it began. The calculation leaves out thermal and zero-point expansion.", "The strongest bonds, judged by their lengths, form separate CuC₁₀O₆N₂H₂₀ groups, and the shortest contact between those is H–O at 1.65 Å. Between atoms other than H it is O–O at 2.64 Å.", "The magnetic order is undecided, since the lowest states are too close to rank with confidence.", "The band gap is indirect, from the zone-boundary point k = (0.5, 0, 0) to the zone-boundary point k = (0, 0.5, 0). Both edges of the gap belong to the minority spin. The least direct gap within one spin lies at a point near k = (0.5, 0.39, −0.01). Here k is in the reciprocal axes of the conventional cell."]}, "run_times": {"relaxation_and_ground_state": ["The learned potential PET-MAD, first guess at the structure, which DFT may not use (78 atoms): 43 s on 4 vCPUs (AMD EPYC).", "r²SCAN+rVV10 single point, 11 runs: from 12 s (78 atoms, 12 k-points, light settings) to 51 s (156 atoms, 6 k-points, spin-polarised, light settings) on 16 vCPUs (Intel Xeon), summing to 5.4 min.", "r²SCAN+rVV10 relaxation, 6 runs (spin-polarised): from 40 s (78 atoms, 60 k-points, 2 steps) to 7.7 min (156 atoms, 36 k-points, 2 steps) on 16 vCPUs (Intel Xeon), summing to 13 min.", "r²SCAN+rVV10 single point with band energies, 2 runs (78 atoms, 72 k-points, spin-polarised): 59 s (bands at 56 k-points) and 73 s (bands at 36 k-points) on 16 vCPUs.", "Together these used 5.7 vCPU-hours."]}}